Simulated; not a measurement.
{"formula": "Y2In3Al3", "space_group": "Pmmm", "property": "optical response and colour of a metal", "method": {"name": "r²SCAN", "program": "dft", "known_error": "In our tests on 21 metals, its reflectance near 633 nm missed the measured one by 4 percentage points in the median, but by 19 to 28 in copper, TiN and AuAl₂, and in an earlier test by 38 in VN."}, "notes": ["The spectrum is that of independent particles, without local fields or spin–orbit coupling. The free electrons' damping isn't calculated, but taken as 0.1 eV. The transitions between bands are smeared by 0.1 eV, and their lifetimes, which would smooth peaks and dips, are left out.", "A reflectance is a flat surface's at normal incidence, and the colour is that of its mirror reflection in daylight. They and ε are means over polarisations. The film is free-standing and has that mean ε, and the sunlight is AM1.5G. The sphere is far smaller than the wavelength, and a value for a range is a mean over photon energy.", "The lowest plasmon is taken as the first energy at which ε₁ rises through zero with an ε₂ under 2, or under 5 if that zero is sharp. The strongest peak of energy loss can lie far higher. Over 8 eV ε₁ often grazes zero, so the plasmon can be many eV wide, and another zero could have counted. Its energy hasn't been tested against measurement."], "structure": {"cell": {"a": 4.438, "b": 4.462, "c": 8.804}, "sites": [["Y", "2q", 0, 0, 0.2561], ["In", "1e", 0, 0.5, 0], ["In", "2t", 0.5, 0.5, 0.262], ["Al", "1b", 0.5, 0, 0], ["Al", "1d", 0.5, 0, 0.5], ["Al", "1g", 0, 0.5, 0.5]], "relaxed_in": "r²SCAN", "starting_structure": "a calculated one from the Alexandria database"}, "values": {"unscreened_plasma_energy_of_free_electrons_eV": 5.81, "least_unscreened_plasma_energy_over_polarisations_eV": 5.67, "polarisation_of_plasmon_and_onset": "none, as they are those of the mean ε", "lowest_plasmon_eV": 13.24, "interband_onset_eV": null, "reflectance_percent": {"450 nm": 68, "550 nm": 71, "633 nm": 67, "650 nm": 67}, "permittivity_at_633_nm": {"ε1": -7.1, "ε2": 41}, "interband_ε2": {"0.5 eV": 21, "0.75 eV": 12, "1 eV": 16, "1.25 eV": 23, "1.5 eV": 40, "2 eV": 40, "3 eV": 13, "5 eV": 8.4}, "plasmonic_quality_−ε1/ε2_at_633_nm": 0.17, "colour_CIELAB": {"L*": 87, "a*": -3, "b*": 1, "C*": 3}, "sunlight_absorbed_by_an_opaque_piece_percent": 34, "daylight_through_a_10_nm_film_percent": 11, "width_of_hyperbolic_range_eV": 0.0, "absorption_of_a_small_sphere_in_water_um2_per_um3": {"400 to 700 nm": 10, "700 to 1350 nm": 4.1}, "mean_interband_ε2_from_800_to_2500_nm": 21}, "ground_state": {"method": "r²SCAN", "program": "dft", "energy_above_hull_meV_per_atom": 61, "magnetic_order": "none"}, "notes_on_the_results": {"notes": ["The free electrons' plasma energy is 5.81 eV (5.9 along a, 5.7 along b and 5.9 along c). The mean ε₁ first rises through zero at 1.06 eV, but with an ε₂ of 20 that is too damped to count as a plasmon. The lowest zero that is sharp, or has little loss, is the plasmon at 13.24 eV.", "Up to 8 eV, the mean ε₂ of the transitions between bands has a local peak of 43 at 1.8 eV. It is already over 1 at 0.3 eV, the lowest energy that is looked at, so no onset is given. A clear window, in which it stays under 1 just above the plasmon, is looked for only where the plasmon lies under 5 eV.", "Between 0.5 and 5 eV, a small sphere of it in water absorbs with its most prominent peak at 1.02 eV, where its cross-section for each volume is 5.6 μm² per μm³ and ε is −2.9 + 19i for the polarisation that absorbs most. By 5 eV that cross-section has risen further, to 60. The sphere's plasmon needs ε₁ near −3.5 and a small ε₂.", "From 1.03 eV to 1.08 eV, ε₁ is negative for one polarisation and positive for another. But to count as hyperbolic it has to be larger in size than ε₂ in both, and no such range is 0.05 eV wide. Within that stretch it comes nearest at 1.06 eV, where ε is 0.11 + 19i along a, 2.8 + 21i along b and −2.1 + 20i along c."]}, "run_times": {"this_property": ["r²SCAN single point with independent-particle optics (8 atoms, 392 k-points, 196-point k-mesh for the optics, 97 bands, k·p interpolation between the k-points): 72 s on 4 vCPUs (AMD EPYC)."]}}